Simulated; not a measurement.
{"formula": "KYbW2O8", "space_group": "C2/c", "property": "orbital make-up of the electronic states", "method": {"name": "r²SCAN, with Löwdin's projections of the states", "program": "our DFT code", "known_error": "In our tests on 61 crystals, our DFT code and VASP agreed within 0.05 eV on a centre and 1 point on a share nine times in ten, but another choice of orbitals often changes a share by 10 to 60% of itself, and typically moves a centre by 0.1 eV, or by 0.3 for an early metal's d and 0.7 for a metal's p."}, "notes": ["Our DFT code projects the states on free atoms' orbitals, made orthogonal by Löwdin's method, and our own script averages over energy, so counts and shares are approximate.", "A shell's centre is the mean energy of the middle 80% of its filled states, over all its element's atoms, and its marks are the means around their 10% and 90% points. Its count includes its share of the bonds, so a formally empty shell has one too.", "What a shell has below the lowest energy that is counted, as in the 2s bands of N, O and F, is left out, so its count can be short.", "Energies are from the valence-band top, and states are counted down to −12 eV, or −17 for K 3p. A shell may have gaps between its marks, so its centre is a mean and needn't be a level. Weight in a distant band can pull a mark far out, and the centre too.", "The shares of the highest filled and the lowest empty state are means over any states that are degenerate with them. Those within 0.3 eV can differ, since a flatter band nearby can outweigh that state.", "The rest of the states lies in shells that aren't named, such as most elements' outer s, or in no orbital, as between the atoms. Most metals' empty p shells aren't projected on, so their neighbours' counts and shares take in part of that weight.", "The d shell of Yb is wide enough to take in part of the neighbours' states, so its weight in the filled states can be too high.", "These states are calculated without spin–orbit coupling, which would split W 5d and Yb 4f.", "The remaining notes are on the crystal's structure and ground state.", "r²SCAN binds trivalent Yb too weakly, by about 0.6 eV for each Yb atom beyond its usual error, and divalent YbCl₂ by 0.4, in our tests against measurement. It also puts Yb's filled 4f levels too high, which narrows the gap of a compound of divalent Yb or closes it.", "Beside the open 4f shell of trivalent Ce, Eu or Yb, the gap in r²SCAN usually opens at the 4f levels, and was 4 to 8 times too narrow in our tests on five oxides.", "With spin–orbit coupling a gap in r²SCAN is usually too narrow, so it needn't be nearer the real one than the gap without.", "r²SCAN can choose the wrong magnetic order, or give one to a crystal that really has none."], "caution": "The crystal's structure or ground state is in some doubt; see the notes after the results.", "structure": {"cell": {"a": 10.635, "b": 10.266, "c": 7.493, "beta": 130.8}, "sites": [["K", "4e", 0, 0.2011, 0.25], ["Yb", "4e", 0, 0.7729, 0.25], ["W", "8f", 0.1978, 0.4998, 0.2348], ["O", "8f", 0.0221, 0.3907, 0.9672], ["O", "8f", 0.1255, 0.0837, 0.689], ["O", "8f", 0.1917, 0.4243, 0.4439], ["O", "8f", 0.221, 0.1578, 0.123]], "relaxed_in": "r²SCAN", "starting_structure": "a measured one from the Crystallography Open Database"}, "values": {"filled_shells": {"K 3p": {"electrons_per_atom": 6.0, "centre_eV": -11.14, "lower_mark_eV": -11.2, "upper_mark_eV": -11.1}, "Yb 5d": {"electrons_per_atom": 1.1, "centre_eV": -3.06, "lower_mark_eV": -5.1, "upper_mark_eV": -1.0}, "Yb 4f": {"electrons_per_atom": 13.0, "centre_eV": -1.28, "lower_mark_eV": -2.4, "upper_mark_eV": -0.2}, "W 5d": {"electrons_per_atom": 3.1, "centre_eV": -4.08, "lower_mark_eV": -5.3, "upper_mark_eV": -2.1}, "O 2p": {"electrons_per_atom": 4.8, "centre_eV": -2.34, "lower_mark_eV": -4.9, "upper_mark_eV": -0.6}}, "shares_within_0.3_eV_of_the_valence_band_top_percent": {"Yb 4f": 71, "O 2p": 27, "W 5d": 1, "the rest": 1}, "shares_within_0.3_eV_of_the_conduction_band_bottom_percent": {"Yb 4f": 94, "O 2p": 5, "W 5d": 1, "the rest": 1}, "shares_of_the_highest_filled_state_percent": {"O 2p": 51, "Yb 4f": 48, "the rest": 1}, "shares_of_the_lowest_empty_state_percent": {"Yb 4f": 97, "O 2p": 2, "the rest": 1}, "other_spins_edge_below_the_valence_band_top_eV": 0.25, "other_spins_edge_above_the_conduction_band_bottom_eV": 2.84, "top_and_bottom_have_opposite_spins": false}, "ground_state": {"method": "r²SCAN", "program": "our DFT code", "energy_above_hull_meV_per_atom": 0, "magnetic_order": "ferromagnetic", "kind_of_order_is_decided_in_this_method": false}, "notes_on_the_results": {"notes": ["The highest energy at which K 3p holds most of the states is −11.07 eV, and the next band begins 5.35 eV above that.", "The remaining notes are on the crystal's structure and ground state.", "Learned potentials relaxed some other structures of this formula and put them higher, and DFT didn't calculate them, so one may still be lower.", "The magnetic order is undecided, since the lowest states are too close to rank with confidence.", "The gap depends on the order: in r²SCAN and on the same k-points, another state, with opposed spins and no net moment, has a gap that is 0.08 eV wider.", "The magnetic order is in doubt, since the runs that ranked the orders may have filled the orbitals differently."]}, "run_times": {"this_property": ["Our DFT code, r²SCAN single point with density of states (24 atoms, 5×5×5 k-mesh, 810-point k-mesh for the density of states, spin-polarised): 7.2 min on 16 vCPUs (AMD EPYC)."]}}